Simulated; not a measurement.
{"film": "amorphous In–Zn oxide (In:Zn = 1:5)", "defect": "one added H", "method": "Plane-wave PAW DFT in VASP 6.6.1, with the potentials In_d, Ga_d_GW, Zn, O and H, at 450 eV, in a periodic amorphous cell of about 72 metal atoms, made self-consistent at the one k-point (¼, ¼, ¼). Each run begins with a rough one in PBEsol, which in a charged cell gives a BRMIX warning, as it starts from neutral atoms. Every run is a single point at a structure that r²SCAN relaxed in our DFT code, in a cell that a learned potential had quenched. A defect's structure is a minimum from a search about one site. It needn't be the lowest there, nor its charge the stable one. The cell has one defect for about 100 O, and a uniform background cancels any charge. Its O are matched to the perfect film's by the least movement, which also names any vacant site, and a distance from the defect is from the nearest of that site and its H. r²SCAN and LAK are meta-GGAs, and HSE06 is a screened hybrid. A shift is a core electron's binding energy, as XPS sees it, less its element's mean in the perfect cell. An initial-state shift has no hole, and is that of the depth of r²SCAN's 1s level, for the metals too. A shift with the hole comes from the cost in total energy of taking an electron from one atom's O 1s, In 3d, Ga 2p or Zn 2p shell and out of the cell, while the valence electrons relax, without spin, and the atoms and the other core electrons are held. That cost less the 1s level's depth is set against its mean over eight O, or two atoms of that metal, drawn at random from the perfect cell, and the difference is added to the initial-state shift. A defect's cell is aligned with the perfect one on the levels of the half of the atoms that lie furthest from the defect. The atoms described are any hydroxyl's O, the nearest metal to any H on metal and, where electrons are trapped, the nearby metal or pair of metals whose spheres gain most s electrons in r²SCAN. Beside an H, those must also match the metals that hold the electrons in our DFT code. If that leaves no O or no metal, the most changed one is added, which is that within 4 Å whose 1s level the defect moves most, up or down. In, Ga and Zn count as bonded to O within 2.65, 2.35 and 2.5 Å, and to H within 2.45, 2.2 and 2.25, and H to O within 1.3.", "film's_making": "The film is modelled by 6 cubic, periodic and stoichiometric cells of 150 atoms, with no surface and no hydrogen of their own. A learned potential cooled each from a melt, at 30 K/ps from 1,900 to 700 K, at no pressure. Most compositions were cooled more slowly, but those like this one then tend to crystallise. 2 more of this film's cells were dropped for beginning to crystallise. r²SCAN relaxed the cells to zero pressure, though a cube keeps a shear stress of about 1 GPa, and aged them: it put a vacancy (neutral, and +2) or a proton at each O, or a hydride beside each metal atom, relaxed, undid that and relaxed again, and kept any form that was over 0.04 eV lower with no O–O or metal–metal bond. A wider search can still find lower ones. A sputtered or ALD film isn't made so, and its structure may differ.", "known_errors": "An initial-state shift can have the wrong sign beside a defect: in our first 450 or so defects, r²SCAN's hole added 0.4 to 1.0 eV at a hydroxyl, and took 0.3 to 1.0 eV from a metal with trapped electrons, 0.2 ± 0.1 from a hydride's metal and 0.1 ± 0.2 from an O beside a vacancy. Beside a charged defect that was alone, with no free carriers, the shifts would be roughly 0.2 eV higher for each positive charge and lower for each negative one, which can be 100% of them, and that isn't added. The few drawn atoms leave the zero of the shifts with a hole unsure by about 0.04 eV, or 8% of a shift of 0.5 eV. In five defects' cells, a cutoff of 600 eV or four k-points moved r²SCAN's shifts by at most 0.01 eV, or 2% of their mean size. Between gases, such shifts were within about 5% of those of PySCF with all electrons, though each metal had only two or three gases. No larger cell was tried, and no second code has repeated a film.", "lab_check": "Against hydroxyls' measured O 1s shifts in eight crystalline hydroxides and oxyhydroxides, r²SCAN's were 14% (0.16 eV) off on average, mostly too small, which passes our bar of 25%. LAK's and HSE06's were 12% off. In amorphous InGaZnO₄, ZnGa₂O₄ and ZnAl₂O₄, seven separations of O 1s from a metal's line, less the same in that metal's own oxide, were 92% (0.23 eV) off in r²SCAN, which misses that bar, though the sources themselves scatter by 0.1 to 0.3 eV. The shifts of metal–metal bonds in GaSe and InSe had the right sign and were 33% too small, but are too few for a test. No shift at a vacancy or a hydride was checked.", "series": "XPS shifts: added H atoms in amorphous In–Zn oxide (In:Zn = 1:5)", "cell": {"name": "cell 1, site 148", "atoms_with_no_defect": "In12 Zn60 O78", "side_Å": 12.31, "film's_density_g/cm³": 5.92}, "charge": "−1", "hydrogen_is": "a hydroxyl", "atoms_within_4_Å_of_the_defect_or_described_below,_by_their_numbers_in_this_cell,_xyz_in_Å": "H 150: 0.00 0.00 0.00; O 90: 0.73 -0.72 -0.04; O 143: -1.07 1.02 0.35; Zn 34: 2.01 0.01 1.31; Zn 13: -0.32 -2.41 -0.31; Zn 62: 0.20 2.01 1.45; Zn 41: 1.42 -1.10 -1.90; Zn 44: -0.82 2.21 -1.22; In 1: -2.56 -0.23 0.82; O 118: -2.05 -1.60 -0.82; O 109: 0.93 2.59 -0.30; O 106: -1.33 -1.19 2.41; O 148: 1.40 0.74 -2.61; Zn 42: -1.73 -0.72 -2.55; Zn 70: 0.23 -0.14 3.20; Zn 14: 2.42 1.81 -1.30; O 111: 3.33 0.66 0.01; O 105: -1.47 1.25 -2.84; O 149: -0.22 -1.92 -2.86; O 98: 1.41 -3.31 -0.51; O 78: 3.11 -1.44 2.04", "about_this_form": ["A wider search in r²SCAN has since found a lower form at this site and charge.", "Its H is bonded as at charge +1, and metals nearby trap the two further electrons. Except in Ga-rich films with no In, such forms nearly always lie over their site's form at +1 in HSE06, even with the Fermi level at the conduction edge.", "The film doesn't go back once this defect is undone, so its changes include a lasting rearrangement."], "atoms": [{"line": "O 1s of atom 90", "is": "a hydroxyl's O", "neighbours_(and_how_many_O_each_metal_has)": "Zn at 2.00 Å (3 O), Zn at 2.01 Å (4 O), Zn at 2.02 Å (4 O); H at 1.021 Å", "from_the_defect_Å": 1.02, "in_the_perfect_film": "Zn at 1.91 Å (4 O), Zn at 1.92 Å (4 O), Zn at 1.93 Å (4 O), Zn at 1.95 Å (4 O)", "moved_from_there_Å": 2.8, "initial-state_shift_in_r²SCAN_eV": 0.39, "of_which_the_change_from_the_perfect_film_eV": 0.04, "shift_with_the_hole_eV": {"r²SCAN": 0.91, "LAK": 1.0, "HSE06": 0.89}}, {"line": "Zn 2p of atom 62", "is": "a metal with a share of the trapped electrons", "neighbours": "O at 1.95, 1.97 and 1.99 Å; nearest metal Zn at 2.63 Å", "from_the_defect_Å": 2.49, "in_the_perfect_film": "O at 1.94, 1.95, 1.96 and 1.98 Å; nearest metal Zn at 2.84 Å", "moved_from_there_Å": 0.4, "s_electrons_gained_in_r²SCAN": 0.04, "initial-state_shift_in_r²SCAN_eV": 0.88, "of_which_the_change_from_the_perfect_film_eV": 1.19, "shift_with_the_hole_eV": {"r²SCAN": 0.28, "LAK": 0.24, "HSE06": 0.27}}], "other_atoms_within_4_Å": {"columns": "the atom (and its neighbours), its distance from the defect in Å, its initial-state shift in r²SCAN, and the change in that from the perfect film, in eV", "rows": ["O 143 (InZn2, was InZn3) 1.52 -0.51 0.01", "Zn 34 (3 O, was 4 O) 2.40 1.06 1.35", "Zn 13 (4 O) 2.45 0.02 0.00", "Zn 41 (4 O) 2.62 0.05 0.19", "Zn 44 (4 O, was 5 O) 2.65 -0.55 -0.03", "In 1 (5 O) 2.70 0.05 -0.08", "O 118 (InZn3) 2.73 0.14 0.26", "O 109 (Zn4) 2.77 -0.17 0.03", "O 106 (InZn3, was Zn4) 3.00 0.24 0.06", "O 148 (Zn4) 3.06 -0.32 0.03", "Zn 42 (4 O, was 5 O) 3.17 0.36 0.29", "Zn 70 (3 O, was 4 O) 3.21 1.21 1.03", "Zn 14 (4 O) 3.29 -0.46 0.06", "O 111 (Zn4) 3.40 -0.04 0.03", "O 105 (InZn3) 3.43 0.15 -0.12", "O 149 (InZn3) 3.46 0.25 0.34", "O 98 (Zn4) 3.63 -0.63 -0.68", "O 78 (InZn3) 3.99 0.13 0.41"]}, "initial-state_shifts_in_r²SCAN_of_the_cell's_77_O_other_than_a_hydroxyl's": {"mean_change_from_the_perfect_film_of_the_10_within_4_Å_eV": 0.04, "greatest_eV": {"here": 0.81, "at_the_same_sites_in_the_perfect_film": 1.0}, "number_over_+0.8_eV": {"here": 1, "at_the_same_sites_in_the_perfect_film": 1}}, "rough_addition_to_the_shifts_beside_the_defect_if_it_were_alone,_with_no_background_or_free_carriers,_as_a_point_charge_in_the_film's_calculated_static_permittivity_eV": -0.23, "mean_seconds_for_one_hole_on_16_vCPUs,_with_the_last_two_starting_from_r²SCAN's_orbitals": {"the start in PBEsol": 176, "r²SCAN": 284, "LAK": 427, "HSE06": 1832}, "run_times": ["r²SCAN ground state, with core levels and field gradients, in VASP, 2 runs (150 to 151 atoms): 467 to 479 s each on 16 vCPUs (AMD EPYC).", "single points with a core hole in r²SCAN, then LAK, then HSE06, in VASP, 2 runs (151 atoms): 2,582 to 2,861 s each on 16 vCPUs (AMD EPYC).", "LAK ground state, with core levels and field gradients, in VASP (151 atoms): 422 s on 16 vCPUs (Intel Xeon).", "HSE06 ground state, with core levels and field gradients, in VASP (151 atoms): 1,151 s on 16 vCPUs (Intel Xeon)."]}